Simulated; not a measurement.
{"formula": "Zn5Al2", "space_group": "P4/mbm", "property": "electric field gradients and quadrupole couplings", "method": {"name": "r²SCAN", "program": "dft", "known_error": "In our tests on 74 crystals, 83 quadrupole couplings of various elements lay typically 10% from the measured ones, and within 25% four times in five, though small ones can be far off."}, "notes": ["The gradients are for atoms at rest. Vzz is the tensor's principal value of largest size. A coupling is the size of eQVzz/h, for the isotope's tabulated quadrupole moment Q (Stone, IAEA, INDC(NDS)-0833, 2021). A site's number counts its element's sites in the structure's order."], "caution": "Some of these results are doubtful; see the notes after them.", "structure": {"cell": {"a": 8.543, "c": 3.043}, "sites": [["Zn", "2c", 0, 0.5, 0.5], ["Zn", "8j", 0.0599, 0.2036, 0.5], ["Al", "4g", 0.1804, 0.6804, 0]], "relaxed_in": "r²SCAN", "starting_structure": "a calculated one from the Alexandria database"}, "values": {"sites": {"Zn1": {"Vzz_1e21_V_per_m2": 3.42, "asymmetry": 0.76, "isotope": "67Zn", "quadrupole_coupling_size_MHz": 10.1, "highest_NQR_line_MHz": 2.77}, "Zn2": {"Vzz_1e21_V_per_m2": 3.43, "asymmetry": 0.93, "isotope": "67Zn", "quadrupole_coupling_size_MHz": 10.1, "highest_NQR_line_MHz": 2.71}, "Al": {"Vzz_1e21_V_per_m2": 1.24, "asymmetry": 0.54, "Vzz_axis": "along c", "isotope": "27Al", "quadrupole_coupling_size_MHz": 4.41, "highest_NQR_line_MHz": 1.26}}}, "ground_state": {"method": "r²SCAN", "program": "dft", "energy_above_hull_meV_per_atom": 83, "magnetic_order": "none"}, "notes_on_the_results": {"notes": ["At Al, a coarser mesh of k-points changes the gradient by 6%.", "By Löwdin's projections, Al's p orbital along the axis of Vzz holds 0.87 electrons, and the two across it 1.12 each on average. These counts move charge from anions to cations, so they compare only between sites with like neighbours, and to about 0.03 electron. In our tests such counts followed large changes of a gradient, but not always those of about 10%.", "At Zn1 and Zn2, a coarser mesh of k-points may change the gradient by up to a quarter, or by 0.04 × 10²¹ V/m² where it is small.", "Where the asymmetry is near 1, Vzz's sign and axis say little."]}, "run_times": {"this_property": ["r²SCAN single point with electric field gradients (14 atoms, 832 k-points): 12 s on 16 vCPUs (AMD EPYC).", "r²SCAN single point with electric field gradients (14 atoms, 400 k-points): 18 s on 4 vCPUs (AMD EPYC).", "r²SCAN single point (14 atoms, 400 k-points): 20 s on 4 vCPUs (AMD EPYC).", "Together these used 5.7 vCPU-minutes."]}}